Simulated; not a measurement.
{"formula": "BiIn2GaS6", "space_group": "P2_1/m", "property": "point defect", "of": {"defect": "interstitial H"}, "method": {"name": "r²SCAN+rVV10 supercell at one k-point, searched from several starting structures in PBEsol, corrected for its size, and set against HSE06's band edges", "program": "VASP 6.6.1, with our DFT code for the band edges and the permittivity, and pydefect 0.10.1 for the correction", "known_error": "Hydrogen's levels were 0.07 eV from measured ones on average in eight semiconductors; formation energies were 0.5 eV off for Schottky and Frenkel pairs, nearly all in halides, and a like calculation of neutral oxygen vacancies was 0.8 eV off."}, "notes": ["Charges from +1 to −1 were calculated, in a supercell of 60 atoms whose images lie 11.2 Å apart. There, at one mean-value k-point, away from Γ, VASP relaxed eleven defect structures with PBEsol, and then, with r²SCAN+rVV10, the best at each charge that the defect held. A relaxation stops, often at its first step in the second functional, once it is predicted to gain under 4 meV more in the first or 8 meV in the second, and that gain is counted. One that runs out of steps may have up to 50 meV left. The size correction (after Kumagai and Oba) uses a static permittivity of 13 to 25 by axis.", "Only its likeliest places were calculated, so a lower one may have been missed. Only the nearest neighbours are listed, so longer bonds may be left out. In such a compound of Bi, HSE06's gap may be too wide as well as too narrow, and the levels' depths err with it. The edges' error also passes into the formation energies of charged states, and of those with a shallow or localised carrier.", "The remaining notes are on the crystal's structure and ground state.", "Without spin–orbit coupling, the gap in r²SCAN+rVV10 of a compound of Pb, Bi or Po can be far wider than the real one, as it is in PbTe and Bi₂Te₃.", "With spin–orbit coupling a gap in r²SCAN+rVV10 is usually too narrow, so it needn't be nearer the real one than the gap without."], "caution": "Some of these results are doubtful; see the notes after them.", "structure": {"cell": {"a": 11.186, "b": 3.8, "c": 12.283, "beta": 116.81}, "sites": [["Bi", "2e", 0.0936, 0.25, 0.388], ["In", "2e", 0.2401, 0.25, 0.7764], ["In", "2e", 0.4498, 0.25, 0.3563], ["Ga", "2e", 0.6666, 0.25, 0.9058], ["S", "2e", 0.0109, 0.25, 0.7803], ["S", "2e", 0.2381, 0.25, 0.1309], ["S", "2e", 0.4584, 0.25, 0.7336], ["S", "2e", 0.6418, 0.25, 0.0769], ["S", "2e", 0.656, 0.25, 0.5688], ["S", "2e", 0.8593, 0.25, 0.396]], "relaxed_in": "r²SCAN+rVV10", "starting_structure": "a calculated one from the Materials Project"}, "values": {"host_band_gap_eV": 2.72, "stable_charges": [1, -1], "transition_levels": [{"charges": "+1/-1", "above_valence_band_eV": 1.87, "below_conduction_band_eV": 0.84}], "formation_energy_with_fermi_level_at_valence_band_top_eV": {"+1": -0.4, "-1": 3.35}, "formation_energy_with_fermi_level_in_mid_gap_eV": 0.96, "growth_for_these_energies": {"favours_the_defect": "most", "chemical_potentials_from_elements_at_0_K_eV": {"H": -0.71}, "in_equilibrium_with": ["H₂ gas at 1000 K and 1 bar"]}}, "ground_state": {"method": "r²SCAN+rVV10", "program": "our DFT code", "energy_above_hull_meV_per_atom": 0, "magnetic_order": "none"}, "notes_on_the_results": {"notes": ["Aligned by the mean electrostatic potential, HSE06's valence-band top lies 0.33 eV below r²SCAN+rVV10's, and its conduction-band bottom 0.17 eV above r²SCAN+rVV10's, whose gap is 2.22 eV with the supercell's settings. These values leave out spin–orbit coupling, which narrows the ground state's gap by 0.31 eV. Unless it is said below, a deep level stays put while those edges move, so its depth changes by that edge's shift.", "The level (+1/−1) takes more than one electron at once (negative U), and there the charge 0 lies 0.62 eV higher with its electron self-trapped (and its self-interaction taken out).", "At a charge of +1, it has 1 S at 1.37 Å. At a charge of −1, it has 1 Ga at 1.53 Å, and one Ga atom has moved 1.3 Å towards it.", "These further numbers aren't settled. The distortion that traps the electron costs 0.67 eV, so that its light would peak at 1.82 eV.", "With the Fermi level at the valence-band top, the formation energy is 2.09 eV at a charge of 0. By these runs that charge is never stable.", "H₂ is taken as no richer than at 1000 K and 1 bar, and all else is at 0 K. Steam and hydrogen's other gaseous compounds are counted only as solids at 0 K, so in a crystal that hydrogen reduces easily the true formation energy is higher. With the Fermi level less than 0.40 eV above the valence-band top its energy is below zero, so it would form until it had pushed the Fermi level back."]}, "run_times": {"this_property": ["Our DFT code, r²SCAN single point, 2 runs (20 atoms): 8 s (24 k-points) and 22 s (84 k-points) on 4 vCPUs (AMD EPYC 9R45).", "Our DFT code, r²SCAN single point with band energies, 5 runs (20 atoms): from 17 s (24 k-points, bands at 45 k-points) to 27 s (24 k-points, bands at 57 k-points) on 4 vCPUs, summing to 1.8 min.", "Our DFT code, HSE06 single point with band energies (20 atoms, 20 k-points, bands at 5 k-points): 2.4 min on 32 vCPUs (AMD EPYC).", "Our DFT code, r²SCAN DFPT Γ-point phonons, permittivity and Born charges with their ground state (20 atoms, 40 k-points, further k-points of its own for the field's response): 2.2 min on 16 vCPUs (Intel Xeon).", "pydefect, finite-size charge corrections, 14 runs: 2 to 3 s each on 4 vCPUs (Intel Xeon), summing to 31 s.", "Its runs, timed or not, include those on the perfect crystal, and any on an element, but not those behind its hull of competing phases."]}}